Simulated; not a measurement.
{"formula": "ZnW2O6", "space_group": "Cc", "property": "spontaneous polarisation and its reversal", "method": {"name": "r²SCAN+U (U = 3 eV on W), with a search for a non-polar structure from which the Berry phase could be followed, at 0 K", "program": "The DFT code, with our own scripts for that search", "known_error": "The error of these figures isn't known, since our tests against measurement counted no such run."}, "notes": ["Of six far references that were found, DFT was given only the one that a learned potential, PET-OMat, chose after relaxing each itself. No value here is the potential's.", "The search can miss a real ferroelectric, as in our tests it did NaNO₂, which reverses by turning its groups.", "The values leave out spin–orbit coupling.", "The remaining notes are on the crystal's structure and ground state.", "The gap in r²SCAN+U may be too narrow, but a U on Mo or W can also open a gap in a crystal that is really a metal.", "The magnetic orders were compared without spin–orbit coupling, which is strong on W, and can change which is lowest.", "r²SCAN+U can choose the wrong magnetic order, or give one to a crystal that really has none.", "A U can give moments to a compound with one d electron that really has none, as it does the metal SrVO₃, and VO₂, whose ions really pair.", "With a U, an order of the d orbitals can distort a crystal far more than it really does."], "caution": "Some of these results are doubtful; see the notes after them.", "values": {"spontaneous_polarisation_μC_per_cm2": null, "switching_barrier_upper_bound_meV_per_atom": null, "polar_well_depth_upper_bound_meV_per_atom": null, "ideal_switching_field_upper_bound_MV_per_cm": null}, "structure": {"cell": {"a": 10.15, "b": 11.252, "c": 8.978, "beta": 123.74}, "sites": [["Zn", "4a", 0, 0.1228, 0], ["Zn", "4a", 0.0006, 0.3758, 0.501], ["W", "4a", 0.1022, 0.1296, 0.7409], ["W", "4a", 0.11, 0.3798, 0.2476], ["W", "4a", 0.3559, 0.1254, 0.2555], ["W", "4a", 0.3664, 0.3739, 0.7591], ["O", "4a", 0.0054, 0.4878, 0.3122], ["O", "4a", 0.0061, 0.2376, 0.8207], ["O", "4a", 0.1792, 0.2632, 0.6792], ["O", "4a", 0.1815, 0.2425, 0.1854], ["O", "4a", 0.1845, 0.4886, 0.6801], ["O", "4a", 0.1858, 0.005, 0.1901], ["O", "4a", 0.3085, 0.3733, 0.4961], ["O", "4a", 0.3125, 0.124, 0.0122], ["O", "4a", 0.42, 0.3743, 0.0023], ["O", "4a", 0.4261, 0.1222, 0.4923], ["O", "4a", 0.4917, 0.2391, 0.8108], ["O", "4a", 0.4958, 0.491, 0.3177]], "relaxed_in": "r²SCAN+U (U = 3 eV on W)", "starting_structure": "a calculated one from the Alexandria database"}, "ground_state": {"method": "r²SCAN+U", "program": "dft", "energy_above_hull_meV_per_atom": 105, "magnetic_order": "ferrimagnetic"}, "notes_on_the_results": {"notes": ["This run failed a check, so its figures are only in these notes, as calculated, and aren't given as values. The non-polar structure that was found is so distant that, without a firm path to it, it says little of the polar well.", "No polarisation or barrier is given. The reference is a non-polar structure halfway to the reversed crystal, but its moments aren't the crystal's. Each atom is taken straight to a nearby place of its kind in the reversed copy, so routes on which a group turns far, and most on which layers slide, aren't tried.", "Relaxed with its symmetry held, the reference has space group C2/c, and came out 102 meV per atom above the crystal.", "With its own axes and origin, it has a = 11.056 Å, b = 11.087 Å, c = 9.628 Å and beta = 124.46°, with Zn at 8f (0.0458, 0.2136, 0.0019), W at 4e (0, 0.1204, 0.25), W at 4e (0, 0.6091, 0.25), W at 8f (0.2434, 0.1192, 0.7471), O at 8f (0.1092, 0.249, 0.7311), O at 8f (0.1166, 0.1237, 0.4958), O at 8f (0.1195, 0.4989, 0.7451), O at 8f (0.1269, 0.2503, 0.2379), O at 8f (0.1282, 0.0005, 0.7519) and O at 8f (0.1337, 0.3683, 0.9925).", "The search found only far references, which take a large shear, or a shift of over 1.2 Å for some atom or 0.56 Å as a root mean square. A real crystal may well not switch by so long a route.", "With a U this crystal's electrons have several states, which weren't searched again in the reference. That could therefore lie lower, so its energy, the well's depth and the field aren't given as values. Where a reference slides back into the crystal, it is relaxed again from a symmetric filling of the orbitals, which can leave it tens of meV per atom too high.", "The remaining notes are on the crystal's structure and ground state.", "The crystal's relaxation began in space group Pmn2_1 with 18 atoms in the primitive cell, and didn't keep that symmetry."]}, "run_times": {"this_property": ["The learned potential PET-OMat, screening of polarisation-switching paths (36 atoms, 6 paths): 53 s on 4 vCPUs (Intel Xeon).", "r²SCAN+U relaxation, 2 runs (36 atoms, spin-polarised): 46 s (36 k-points, 3 steps) and 7.4 min (45 k-points, 16 steps) on 16 vCPUs (AMD EPYC).", "r²SCAN+U single point (36 atoms, 75 k-points, spin-polarised): 61 s on 16 vCPUs (AMD EPYC).", "r²SCAN+U single point with band energies, 4 runs (36 atoms, 75 k-points, spin-polarised): from 74 s (bands at 15 k-points) to 2.7 min (bands at 109 k-points) on 16 vCPUs (AMD EPYC), summing to 8.9 min.", "Together these used 4.9 vCPU-hours."]}}